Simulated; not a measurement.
{"formula": "RbNa2MoO4", "space_group": "I-42m", "property": "relaxed structure and formation energy", "method": {"name": "r²SCAN+U (U = 2.7 eV on Mo)", "program": "dft", "known_error": "On oxides and halides with a U in our tests, it missed measured formation enthalpies by 0.03 eV per atom and volumes by 1% on average. Its competing phases and elements may have used any of our builds. Put on one zero, their energies agreed within 0.13 meV per atom in nine of ten, but about one magnetic run in fifty ended in another state."}, "notes": ["A learned potential took the relaxation's first steps, and DFT finished it. No distortion of lower symmetry was looked for, except any that an order of spins or orbitals brings, so the crystal may be unstable against one.", "The hull is built from a list of measured and predicted phases of these elements, in the same method. Most of those were relaxed by a learned potential and then loosely by DFT, which in a few left the potential's cell as it was.", "The energies of the metals with a U, and of O₂, F₂ and Cl₂, each have a shift that is fitted to measured formation enthalpies.", "The formation energy is relative to bcc Rb, bcc Na, Mo's fitted energy and O₂'s fitted energy.", "Our list of phases has no other structure of this formula, so none was compared.", "Its gap is called direct or indirect in the zone of the magnetic cell, which is twice as large as the crystal's primitive cell and folds its bands.", "The gap in r²SCAN+U may be too narrow, but a U on Mo or W can also open a gap in a crystal that is really a metal.", "r²SCAN+U can choose the wrong magnetic order, or give one to a crystal that really has none.", "A U can give moments to a compound with one d electron that really has none, as it does the metal SrVO₃, and VO₂, whose ions really pair."], "caution": "Some of these results are doubtful; see the notes after them.", "structure": {"cell": {"a": 5.9, "c": 7.661}, "sites": [["Rb", "2a", 0, 0, 0], ["Na", "4d", 0, 0.5, 0.25], ["Mo", "2b", 0, 0, 0.5], ["O", "8i", 0.1758, 0.1758, 0.3539]], "relaxed_in": "r²SCAN+U (U = 2.7 eV on Mo)", "before_relaxation": {"source": "a calculated one from the Alexandria database", "space_group": "I-42m", "cell": {"a": 5.959, "c": 7.964}, "sites": [["Rb", "2a", 0, 0, 0], ["Na", "4d", 0, 0.5, 0.25], ["Mo", "2b", 0, 0, 0.5], ["O", "8i", 0.1778, 0.1778, 0.358]]}}, "values": {"formation_energy_eV_per_atom": -1.953, "energy_above_hull_meV_per_atom": 50, "band_gap_eV": 1.18, "gap_is_direct": false, "least_direct_gap_eV": 1.35, "density_g_per_cm3": 3.63, "volume_Å3_per_atom": 16.67, "magnetic_order": "antiferromagnetic", "kind_of_order_is_decided_in_this_method": true, "net_moment_μB_per_formula_unit": 0.0, "dimensions_of_bonding": 3, "is_polar": false, "nearest_neighbours_Å": {"Mo–O": 1.85, "Na–O": 2.32, "Rb–O": 2.93}, "neighbours": {"Rb": "8 O (4 at 2.93 and 4 at 3.08 Å) [distorted RbO₈ triangular dodecahedron]", "Na": "4 O at 2.32 Å [NaO₄, with angles of 97 and 140°]", "Mo": "4 O at 1.85 Å [MoO₄ tetrahedron, angles 105 to 112°]", "O": "1 Mo at 1.85 Å, 2 Na at 2.32 Å and 2 Rb at 2.93 and 3.08 Å"}, "shortest_distances_of_other_pairs_Å": {"Rb–Na": 3.52, "Na–Mo": 3.52, "Rb–Mo": 3.83, "Na–Na": 3.83}, "lowest_mixture_of_other_formulas": [{"formula": "RbNa3MoO5", "space_group": "C2/m", "share_of_atoms": 0.694, "formation_energy_eV_per_atom": -2.019, "structure_is_by_analogy": true}, {"formula": "NaMoO2", "space_group": "R-3m", "share_of_atoms": 0.167, "formation_energy_eV_per_atom": -1.982, "structure_is_from": "the Materials Project"}, {"formula": "Rb4MoO5", "space_group": "P-1", "share_of_atoms": 0.139, "formation_energy_eV_per_atom": -1.946, "structure_is_by_analogy": true}], "energy_above_that_mixture_meV_per_atom": 50}, "notes_on_the_results": {"notes": ["Through its 4 O, Na shares corners with 4 Na (Na–O–Na 128°) and 4 Mo. Through its 4 O, Mo shares corners with 8 Na. That count leaves out Rb.", "Occupations of the d shells' natural orbitals, out of 1 for each spin, with U = 2.7 eV on Mo: Mo, majority 0.98, 0.38 × 3, 0.35 and minority 0.36 × 2, 0.35, 0.34, 0.27.", "The electrons with a U may settle in several states, and this is the lowest that a search found in this cell."]}, "run_times": {"relaxation_and_ground_state": ["The learned potential PET-MAD, first guess at the structure, which DFT may not use (8 atoms): 16 s on 4 vCPUs (AMD EPYC).", "r²SCAN+U single point, 13 runs: from 7 s (8 atoms, 75 k-points, light settings) to 37 s (16 atoms, 150 k-points, spin-polarised) on 4 vCPUs (Intel Xeon), summing to 3.6 min.", "r²SCAN+U search for the lowest filling of the orbitals, 2 runs (spin-polarised, light settings): 10 s (16 atoms, 8 k-points) and 58 s (8 atoms, 16 k-points) on 4 vCPUs (Intel Xeon).", "r²SCAN+U relaxation (8 atoms, 5×5×5 k-mesh, spin-polarised, 6 steps): 36 s on 4 vCPUs (Intel Xeon).", "r²SCAN+U single point with band energies, 2 runs (16 atoms, 150 k-points, spin-polarised): 13 s (bands at 15 k-points) and 16 s (bands at 42 k-points) on 16 vCPUs (Intel Xeon).", "Together these used 30 vCPU-minutes."]}}